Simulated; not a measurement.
{"material": "amorphous NdScO₃ on Si", "family": "amorphous insulators on silicon, germanium and other cubic channels", "design": {"channel": "Si", "host": "Nd", "guest": "Sc", "share": 0.5, "nitrogen": 0}, "what": "band alignment of amorphous NdScO₃ and Si(001), as the mean of 10 stacks", "method": "A stack is periodic, with two abrupt interfaces on Si(001), and has no native oxide, interlayer, hydrogen or fixed charge. The insulator has just enough extra anions to take the electrons of the faces' cut bonds. The insulator was melted and quenched between the faces by the learned potential PET-MAD, with every mass set to 25 u, under restraints that keep the channel whole, its back bonds free of anions, the anions apart and the film unpolarised. Then r²SCAN relaxed it for up to about eight steps at one k-point, with the channel's inner planes held, and lined up the two sides by the potentials at their atoms. The insulator's edges are medians over 6 cells of the glass alone, which PET-MAD quenched and r²SCAN relaxed. They are from PBE0 with 1/ε∞ of exact exchange, in one snapshot of PET-MAD's zero-point and 300 K vibrations. The channel's edges are HSE06's at r²SCAN's lattice, with the valence edge raised as spin–orbit coupling raises r²SCAN's. The code is our DFT code, but for the channel's lattice and spin–orbit shift and the glass's ε∞, which are VASP's. The optical permittivity is from r²SCAN in VASP.", "check_against_measurements": {"summary": "This method failed its check, against internal photoemission from one group on 12 channels and photoemission from seven groups on silicon. Between channels, a change in the insulator's conduction edge over the channel's valence edge was 0.68 eV off (root mean square), where 0.5 was allowed and predicting no change gives 0.70. A change of insulator was 0.69 eV off for electrons, against 0.64, and 0.87 for holes, against 0.92. Without silica, both were about twice as far off as predicting no change. Against internal photoemission, the conduction edges of insulators other than silica lay 0.5 eV too low on silicon, on average, and 0.5 eV too high on germanium. Barriers for holes were 0.7 eV too high on average, and Al₂O₃'s and HfO₂'s on silicon 0.9 to 2.3 eV too high. Nine of the alloy channels weren't compared, SiGe among them. The channel's gap, which the barrier for electrons subtracts, is unchecked, as are the density, the permittivity and the bonds.", "properties": {}}, "known_limit": "Where our DFT code holds a lanthanide's 4f shell in the core, it uses pslibrary's PAW files with an added f projector. That projector was set by agreement with VASP, so a repeat in VASP isn't wholly independent.", "caveats": ["The potential feels no long-range field, and it sets where the ions near the interface end up, and so the interface's dipole. Melting eight pairs again in r²SCAN moved their mean barriers by up to 0.7 eV, and the standard errors leave that out.", "A stack has a gap if r²SCAN gives it over 0.3 eV at its one k-point. The others are averaged in, and the mean is unsound if they are the majority.", "The learned potential treated Nd as La. DFT has Nd with its 4f shell in the core, so the edges leave out any 4f levels.", "By our own rule, a cell is partly crystallised if its cations' strongest Bragg peak is over half a perfect crystal's. Glassy ones have 0.15 to 0.4 of it, and some lie between.", "The hybrid's gaps of these glasses can miss those of real films by about 2 eV either way. Silica's is 9.9 eV against a measured 8.9 (Afanas'ev and Stesmans, 2000)."], "against_photoemission": "This very pair wasn't compared. In the check's LaScO₃ on Si, the insulator's conduction edge over the channel's valence edge is 0.18 eV below one group's measured value, and the barrier for holes is within 0.1 eV of what follows from that group's gap of the insulator. In the check's Sc₂O₃ on Si, the insulator's conduction edge over the channel's valence edge is 0.33 eV below one group's measured value, and the barrier for holes is 0.51 eV above what follows from that group's gap of the insulator. This design may miss by another amount.", "percent_of_stacks_with_a_gap": 100.0, "channel_gap_ev": 1.117, "values": {"electron_barrier_ev": 1.686, "hole_barrier_ev": 2.557, "insulator_gap_ev": 5.361, "density_g_cm3": 5.392, "optical_permittivity": 4.164}, "standard_errors_of_sampling": {"electron_barrier_ev": 0.133, "hole_barrier_ev": 0.093, "insulator_gap_ev": 0.103, "density_g_cm3": 0.04, "optical_permittivity": 0.04}, "standard_deviation_between_stacks_ev": 0.233, "with_the_glass_edges_from": {"r2scan": {"electron_barrier_ev": 1.205, "hole_barrier_ev": 1.734}, "hse06": {"electron_barrier_ev": 1.538, "hole_barrier_ev": 2.397}, "dielectric_dependent_pbe0_at_rest": {"electron_barrier_ev": 1.857, "hole_barrier_ev": 2.715}}, "partly_crystallised_but_counted_with_the_rest": {"stacks": "0 of 10", "cells_of_the_glass": "1 of 6"}, "definitions": "The barrier for holes is the channel's valence edge less the insulator's, and that for electrons is the insulator's conduction edge less the channel's. By our own rule, the glass's valence edge passes over one filled level for every 20 anions, which in oxides usually puts it 0.2 to 0.7 eV under the highest, and with nitrogen can put it further. Its conduction edge passes over up to as many empty levels that are spread over fewer than ten atoms.", "run_times": ["r²SCAN and HSE06 on the channel's crystal in our DFT code (8 atoms): 26 s on 16 vCPUs (Intel Xeon).", "melt, quench and vibrations of the glass with PET-MAD, 6 runs (100 atoms): 2,525 to 7,124 s each on 4 vCPUs (AMD EPYC).", "r²SCAN relaxation of the glass in our DFT code, 6 runs (100 atoms): 123 to 867 s each on 16 vCPUs (AMD EPYC, Intel Xeon).", "levels of the glass in our DFT code, once with HSE06 and twice with dielectric-dependent PBE0, 6 runs (100 atoms): 252 to 1,923 s each on 16 vCPUs (AMD EPYC).", "melt and quench of the insulator on the channel with PET-MAD, 10 runs (214 atoms): 1,047 to 3,923 s each on 16 vCPUs (AMD EPYC).", "r²SCAN relaxation of the stack in our DFT code, 10 runs (214 atoms): 173 to 305 s each on 16 vCPUs (AMD EPYC, Intel Xeon)."]}